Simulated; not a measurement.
{"title": "In dissolved in β-W", "series": ["Guests in β-W, on the host's site", "In in elemental metals, on the host's site"], "method": "Plane-wave PAW DFT in our DFT code, in a neutral periodic cell of the ideal crystal, of fixed size, at 0 K, with no zero-point energy or spin–orbit coupling. The learned potential PET-OMat-S 1.0 proposed starting structures, and gives none of the values. r²SCAN relaxed them with quicker settings: a 2×2×2 k-mesh, a smearing of 0.2 eV, coarser grids, larger cores for a host's late metals, and plane waves that fade out around 390 eV. r²SCAN's energies are single points at those structures, on a 5×5×5 mesh (interpolated from a coarser one) with that cutoff at 390 eV and a search for lower electronic and magnetic states, and are extrapolated from a smearing of 0.1 eV to none. PBEsol, RPBE and optB86b-vdW gave single points on the coarse mesh, with spin only where r²SCAN has moments and with those structures stretched to each one's own lattice, and take r²SCAN's correction for the mesh. As a second code, VASP repeated r²SCAN's single points on the coarse mesh, at 600 eV and with its own PAW datasets, and takes the same correction. It's left out where its run seems to have lost the guest's moment, or didn't converge.", "definitions": "A solution energy is that of putting one guest atom in the crystal, and is positive where that costs energy. The guest comes from body-centred tetragonal In. A removed host atom joins the host. A relaxation volume is by how much the defect would swell a free crystal, from the cell's pressure. The strain energy is roughly what that swelling would take off the solution energy, and hasn't been taken off. A route's highest saddle includes the making of any vacancy, and so is its activation energy in equilibrium, along its easiest direction. Routes and sites that aren't listed aren't compared, and may be lower.", "known_errors": "These solution energies haven't been checked against measurements. In metals, solutes' activation energies by vacancies were on average 6% off the measured ones, and their differences 74%. That misses our mark for the differences. In tests, a final mesh 1.6 times as dense moved 9 solution energies by 0.03 eV on average (0.9% of their size, and 0.06 eV at most). Cells of twice the size moved 15 solution energies by 0.05 eV on average (1.4% of their size, and 0.19 eV at most). VASP in our DFT code's place moved 9 solution energies by 0.01 eV on average (0.3% of their size, and 0.03 eV at most).", "host": {"name": "β-W", "structure": "A15 (the β phase)", "space_group": "Pm-3n (223)", "r²SCAN lattice constants, Å": [5.054, 5.054, 5.054], "r²SCAN bulk modulus, GPa": 314, "supercell": "128 sites, at least 14.29 Å from their images"}, "sites": {"on the W site": {"solution energy, eV": {"r²SCAN": 1.9, "PBEsol": 1.82, "RPBE": 2.1, "optB86b-vdW": 1.92, "r²SCAN in VASP": 1.93}, "agreement": "r²SCAN, PBEsol, RPBE and optB86b-vdW put it from 1.82 to 2.10 eV, a spread of 15% of r²SCAN's value.", "in r²SCAN": {"guest's nearest atoms' distances, Å": {"W": [2.86, 2.86, 2.86, 2.86, 2.86, 2.86, 2.86, 2.86, 2.87, 2.87, 2.87, 2.87]}, "guest's Bader charge, e": -0.18, "guest's Bader volume, Å³": 16.1, "guest's moment, μB": 0.0, "relaxation volume, Å³": 2.3, "those distances in the perfect crystal, Å": {"W": [2.83, 2.83, 2.83, 2.83, 2.83, 2.83, 2.83, 2.83, 2.83, 2.83, 2.83, 2.83]}, "guest's distance from the site, Å": 0.0, "largest move of a host atom, Å": 0.04, "strain energy of the fixed cell, eV": 0.0, "atoms around the guest (x y z from it, Å)": "W 0.00 -2.56 1.28; W -2.56 -1.28 0.00; W 0.00 -2.56 -1.28; W -2.56 1.28 0.00; W 0.00 2.56 1.28; W 2.56 1.28 0.00; W 0.00 2.56 -1.28; W 2.56 -1.28 0.00; W 1.28 0.00 2.56; W -1.28 0.00 -2.56; W 1.28 0.00 -2.56; W -1.28 0.00 2.56", "each Wyckoff site's energy over the lowest, with the quicker settings, eV": [["2a", 0.0], ["6c", 0.3]]}}}, "compared": {"each route's highest saddle over the guest on its lowest site, eV": {"by vacancies": {"r²SCAN": 6.37, "PBEsol": 6.26, "RPBE": 5.86, "optB86b-vdW": 6.02, "r²SCAN in VASP": 6.4}}}, "run_times": ["r²SCAN relaxation of the perfect supercell, in our DFT code (128 atoms): 149 s on 16 vCPUs (AMD EPYC).", "r²SCAN single points at the full cutoff, on the fine mesh with a search for lower electronic states, and on the coarse mesh, in our DFT code (128 atoms): 1,585 s on 16 vCPUs (AMD EPYC).", "single points in PBEsol, RPBE, optB86b-vdW, in our DFT code (128 atoms): 244 s on 8 vCPUs (AMD EPYC).", "relaxations of a reference crystal or molecule in each functional, in our DFT code, 6 runs (1 to 8 atoms): 4 to 27 s each on 8 vCPUs (AMD EPYC, Intel Xeon).", "a search for single sites' forms with the learned potential PET-OMat-S 1.0, which only proposes structures (128 atoms): 79 s on 4 vCPUs (AMD EPYC).", "r²SCAN relaxations of one site, in our DFT code (128 atoms): 486 s on 8 vCPUs (AMD EPYC 9755).", "r²SCAN single points at the full cutoff, on the fine mesh with a search for lower electronic states, and on the coarse mesh, in our DFT code (128 atoms): 40 s on one H100.", "single points in PBEsol, RPBE, optB86b-vdW, in our DFT code (128 atoms): 11 s on one H100."]}